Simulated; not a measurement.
{"formula": "La3Te4", "space_group": "I-43d", "property": "relaxed structure and ground state", "method": {"name": "revPBE+D3", "program": "dft", "in_general": "The crystal is relaxed with density functional theory in a plane-wave PAW code, using revPBE+D3, with spin. That is revPBE, a GGA functional, with the D3(BJ) correction for dispersion forces. DFT starts from a learned potential's guess (PET-MAD or PET-OMat) where that lies near the starting structure, and from the starting structure too where the guess goes far. A few collinear magnetic orders are tried wherever a moment survives, and the relaxation keeps the starting symmetry unless such an order lowers it. All this is at 0 K, for perfectly ordered crystals, without zero-point energy, spin–orbit coupling or a Hubbard U."}, "values": {"volume_Å3_per_atom": 30.61, "density_g_per_cm3": 7.19, "formation_energy_eV_per_atom": -1.646, "band_gap_eV": 0.0, "magnetic_order": "none"}, "structure": {"cell": {"a": 9.499}, "sites": [["La", "12a", 0.375, 0, 0.25], ["Te", "16c", 0.0767, 0.0767, 0.0767]], "relaxed_in": "revPBE+D3", "starting_structure": "a measured one from the Crystallography Open Database", "before_relaxation": {"space_group": "I-43d", "cell": {"a": 9.619}, "sites": [["La", "12a", 0.375, 0, 0.25], ["Te", "16c", 0.083, 0.083, 0.083]]}}, "measured": ["Measured at an unlisted temperature: a = 9.619 Å (Inorganic Materials (USSR) 1, 943, 1965; COD 1537887). The relaxed volume is 3.7% smaller. In the measured cell, the relaxed fractional coordinates put every atom within 0.11 Å of its measured place."], "notes_on_the_results": {"notes": ["Relaxed La₃Te₄: space group I-43d, 14 atoms in the primitive cell, 30.61 Å³ per atom, 7.19 g/cm³", "Neighbours: La has 8 Te (4 at 3.22 and 4 at 3.36 Å). Te has 6 La (3 at 3.22 and 3 at 3.36 Å).", "DFT ends in this structure both from the starting structure and from a learned potential's guess.", "Formation energy: −1.646 eV per atom, from double hcp La (space group P6_3/mmc) and trigonal Te (space group P3_121).", "Magnetism: no moments. No lower state came from starting with parallel or opposed spins.", "Band gap (revPBE+D3): none, so it is a metal. The density of states at the Fermi level, averaged over about 0.1 eV, is 0.88 per eV per atom."]}, "run_times": {"this_calculation": ["revPBE+D3 single point, 10 runs (14 atoms): from 9 s (5×5×5 k-mesh, light settings) to 77 s (5×5×5 k-mesh, spin-polarised, light settings) on 4 vCPUs, summing to 5.4 min.", "revPBE+D3 single point, 3 runs (spin-polarised, light settings): from 24 s (14 atoms, 5×5×5 k-mesh) to 91 s (28 atoms, 64 k-points) on 16 vCPUs (AMD EPYC), summing to 2.7 min.", "revPBE+D3 relaxation, 2 runs (14 atoms, 5 steps): 39 s (32 k-points) and 66 s (5×5×5 k-mesh) on 4 vCPUs (AMD EPYC).", "revPBE+D3 single point with band energies, 2 runs (14 atoms, 5×5×5 k-mesh, bands at 29 k-points): 41 to 45 s each on 4 vCPUs (AMD EPYC).", "s-dftd3, D3 dispersion energies at several volumes (14 atoms): 1 s on 4 vCPUs (Intel Xeon).", "Together these used 78 vCPU-minutes."]}}